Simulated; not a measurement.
{"material": "amorphous Si₈₅Al₉B₆ oxynitride with 62% N", "family": "silicate glasses and oxynitrides", "design": {"base": "Si", "second": "B", "second_percent": 6, "third": "Al", "third_percent": 9, "fourth": null, "fourth_percent": 0, "nitrogen": 62}, "nominal_atomic_percent": {"Al": 3.64, "B": 2.43, "N": 36.89, "O": 22.61, "Si": 34.42}, "method": "One cell of this glass, which learned potentials quenched from the melt and DFT then relaxed. One cell's values scatter about the glass's. Springs kept the hot anions from pairing. So fast a quench leaves more disorder than a real glass has, and the composition may really crystallise or unmix. VASP then calculated the cells in r²SCAN+rVV10 at one k-point, without spin. A cell counts as relaxed if no force is over 0.15 eV/Å. A learned potential proposes how the ions follow a strain or a field, and directions in which it slides are pinned. That can leave one cell's modulus a fifth too high. The moduli are Voigt's averages, an upper bound. Neighbours are counted within 1.32 times the cation's usual distance to its three nearest anions, and their means are over the cations. The mean bond length averages each kind of bond's median. The formation energy is from the elements' crystals and molecules, whose runs had their own cutoff and k-meshes, with no correction. The electrons' responses are plain r²SCAN's. The spectrum is of independent electrons on a finer mesh, with the empty bands raised by HSE06's shift. Tauc's line is fitted where α is 30,000 to 200,000 per cm, and no gap is given where it ends well below the cells' lowest transitions. The index is at 633 nm, from ε∞ in a finite field, with that spectrum's dispersion.", "check_against_measurements": {"summary": "Against measurements on dense films and bulk glasses of oxides and oxynitrides, this method's mean error, and its root-mean-square error in a change, were: density 1% low and 5% (45 cases); Young's modulus 18% low and 21% (29 cases); index 1% high and 3% (34 cases); dielectric constant κ 3% low and 37% (76 cases); Tauc gap 13% low and 23% (31 cases, and 1 with no value). Over amorphous materials of all sorts, they were 1% high and 2% for 50 bond lengths, and 1% high and 13% for 53 coordination numbers. No formation energy or thermal conductivity was compared.", "properties": {"density": {"bar": "met", "least_change_taken_as_resolved": "12%"}, "Young's modulus": {"bar": "missed, with an error in a change of 21% (23% among films), against a bar of 11% and 64% for predicting no change", "least_change_taken_as_resolved": "26%"}, "refractive index": {"bar": "missed, with an error in a change of 4.1% among films, against a bar of 3.5% and 19% for predicting no change", "least_change_taken_as_resolved": "7%"}, "dielectric constant κ": {"bar": "missed, with an error in a change of 37% (45% among films), against a bar of 15% and 90% for predicting no change", "least_change_taken_as_resolved": "57%"}, "Tauc gap": {"bar": "missed, with an error in a change of 23%, against a bar of 9% and 39% for predicting no change", "least_change_taken_as_resolved": "26%"}, "mean bond length": {"bar": "missed, with an error in a change of 2.7% among films, against a bar of 2% and 22% for predicting no change", "least_change_taken_as_resolved": "4%"}, "mean coordination number": {"bar": "missed, with an error in a change of 13% (15% among films), against a bar of 10% and 69% for predicting no change", "least_change_taken_as_resolved": "17%"}}}, "caution": "Some of these results are doubtful; see the notes after them.", "atoms_in_the_cell": {"Al": 3, "B": 3, "N": 38, "O": 22, "Si": 35}, "density_g_per_cm3": 2.585, "youngs_modulus_gpa": 133.669, "mean_coordination": 3.854, "mean_bond_length_angstrom": 1.695, "formation_energy_ev_per_atom": -1.601, "static_dielectric_constant": 6.106, "refractive_index": 1.79, "tauc_gap_ev": 4.254, "bulk_modulus_gpa": 94.174, "shear_modulus_gpa": 52.899, "electronic_dielectric_constant": 3.129, "hse06_gap_between_levels_at_gamma_ev": 4.038, "failures": [], "structure_from_the_learned_potential": {"cubic_cell_side_angstrom": 10.866, "positions_angstrom": {"Al": [[6.153, 5.862, 6.547], [3.705, 4.536, 1.086], [8.807, 9.164, 5.502]], "B": [[5.075, 4.091, 5.213], [4.688, 7.872, 4.69], [3.77, 1.278, 8.728]], "N": [[2.464, 5.832, 1.841], [5.117, 5.183, 7.914], [1.518, 5.358, 8.918], [4.505, 6.885, 3.631], [4.338, 9.302, 4.318], [8.342, 5.534, 1.237], [7.221, 9.748, 5.005], [2.27, 0.171, 2.554], [8.86, 2.795, 0.248], [5.99, 4.941, 4.85], [3.696, 2.682, 8.387], [10.327, 9.979, 9.176], [10.419, 9.33, 4.589], [8.693, 4.727, 9.555], [7.156, 1.202, 7.063], [10.23, 5.195, 6.944], [1.764, 8.271, 9.033], [1.087, 6.939, 6.596], [10.183, 7.119, 8.886], [9.157, 8.208, 6.959], [8.984, 2.796, 8.067], [5.191, 7.812, 8.729], [3.812, 8.748, 1.687], [5.642, 0.726, 4.869], [10.434, 6.834, 2.774], [7.983, 8.875, 9.579], [1.972, 8.211, 3.364], [6.398, 2.944, 9.241], [1.487, 3.519, 6.545], [4.227, 3.192, 5.666], [6.102, 9.56, 10.866], [4.35, 4.831, 10.254], [9.472, 2.629, 5.503], [5.548, 5.08, 1.933], [6.311, 6.612, 10.46], [3.319, 9.053, 6.968], [3.134, 1.111, 6.121], [5.325, 7.48, 5.937]], "O": [[6.146, 10.089, 2.455], [10.8, 4.721, 0.987], [3.147, 2.841, 1.202], [2.663, 0.428, 8.526], [0.035, 9.457, 2.009], [3.933, 1.953, 3.398], [0.737, 1.118, 5.219], [9.503, 0.158, 6.415], [10.841, 1.15, 1.332], [0.735, 7.083, 0.268], [1.16, 9.961, 6.723], [8.899, 4.657, 3.697], [7.71, 5.328, 7.066], [0.296, 3.358, 3.918], [8.934, 2.102, 2.81], [7.389, 6.695, 3.332], [8.465, 0.093, 0.954], [1.591, 10.34, 0.076], [4.421, 0.518, 1.091], [7.557, 0.708, 9.596], [4.967, 0.691, 8.965], [5.752, 9.925, 7.231]], "Si": [[4.925, 8.525, 7.211], [3.395, 1.446, 1.961], [1.042, 5.086, 7.363], [0.864, 6.775, 9.526], [8.842, 6.017, 2.818], [3.003, 2.749, 6.82], [9.407, 8.644, 8.687], [9.246, 1.501, 1.305], [0.736, 6.06, 1.533], [7.663, 10.273, 10.57], [1.883, 8.217, 7.331], [8.137, 3.061, 9.57], [0.938, 9.61, 9.685], [6.432, 8.216, 9.869], [6.428, 1.352, 8.648], [5.864, 10.105, 4.012], [5.044, 9.864, 1.247], [0.376, 2.718, 5.421], [6.7, 5.667, 0.875], [0.913, 10.718, 1.519], [5.878, 5.893, 3.417], [4.896, 3.834, 8.96], [4.254, 1.61, 4.917], [3.207, 7.233, 2.505], [0.246, 8.409, 3.266], [0.04, 10.59, 5.621], [2.704, 10.626, 7.017], [9.501, 3.185, 3.873], [8.774, 1.72, 6.769], [9.335, 4.507, 0.258], [10.253, 6.91, 7.161], [3.045, 9.532, 3.073], [8.915, 4.583, 7.828], [5.024, 6.16, 9.326], [6.51, 10.839, 6.13]]}}, "structure_relaxed_by_dft": {"cubic_cell_side_angstrom": 10.836, "positions_angstrom": {"Al": [[6.153, 5.852, 6.535], [3.701, 4.512, 1.098], [8.795, 9.16, 5.495]], "B": [[5.08, 4.089, 5.23], [4.678, 7.845, 4.664], [3.726, 1.251, 8.725]], "N": [[2.451, 5.781, 1.861], [5.095, 5.151, 7.88], [1.584, 5.398, 8.883], [4.473, 6.853, 3.624], [4.324, 9.282, 4.294], [8.293, 5.485, 1.239], [7.206, 9.714, 4.979], [2.253, 0.165, 2.559], [8.827, 2.772, 0.267], [6.0, 4.922, 4.843], [3.666, 2.652, 8.385], [10.299, 10.011, 9.12], [10.387, 9.318, 4.547], [8.657, 4.694, 9.538], [7.135, 1.194, 7.045], [10.218, 5.173, 6.963], [1.754, 8.311, 8.983], [1.091, 6.904, 6.57], [10.186, 7.122, 8.887], [9.141, 8.186, 6.945], [8.972, 2.768, 8.06], [5.182, 7.775, 8.694], [3.788, 8.707, 1.668], [5.648, 0.735, 4.841], [10.39, 6.803, 2.748], [7.976, 8.854, 9.564], [1.955, 8.18, 3.349], [6.366, 2.908, 9.215], [1.496, 3.534, 6.514], [4.239, 3.18, 5.679], [6.079, 9.541, 10.822], [4.369, 4.81, 10.239], [9.449, 2.633, 5.502], [5.502, 5.03, 1.937], [6.276, 6.612, 10.46], [3.329, 9.017, 6.919], [3.145, 1.107, 6.106], [5.343, 7.462, 5.906]], "O": [[6.121, 10.054, 2.436], [10.768, 4.703, 0.959], [3.112, 2.828, 1.19], [2.61, 0.397, 8.494], [0.032, 9.417, 1.968], [3.912, 1.966, 3.394], [0.752, 1.137, 5.217], [9.471, 0.144, 6.369], [10.795, 1.164, 1.377], [0.797, 7.077, 0.287], [1.17, 9.914, 6.657], [8.847, 4.656, 3.709], [7.699, 5.304, 7.058], [0.28, 3.364, 3.889], [8.866, 2.093, 2.832], [7.333, 6.686, 3.292], [8.432, 0.088, 0.977], [1.584, 10.389, 0.064], [4.398, 0.52, 1.098], [7.538, 0.715, 9.581], [4.925, 0.658, 8.957], [5.765, 9.892, 7.222]], "Si": [[4.93, 8.496, 7.182], [3.367, 1.444, 1.963], [1.075, 5.119, 7.33], [0.911, 6.799, 9.513], [8.794, 6.0, 2.803], [2.997, 2.742, 6.812], [9.403, 8.64, 8.672], [9.201, 1.498, 1.333], [0.739, 6.028, 1.527], [7.647, 10.244, 10.55], [1.88, 8.207, 7.279], [8.106, 3.011, 9.556], [0.963, 9.683, 9.613], [6.42, 8.194, 9.841], [6.386, 1.317, 8.622], [5.855, 10.078, 3.993], [5.014, 9.829, 1.228], [0.382, 2.74, 5.403], [6.65, 5.602, 0.862], [0.9, 10.699, 1.519], [5.838, 5.859, 3.409], [4.88, 3.804, 8.936], [4.261, 1.616, 4.903], [3.185, 7.197, 2.489], [0.235, 8.381, 3.236], [0.05, 10.57, 5.571], [2.713, 10.585, 6.972], [9.451, 3.183, 3.88], [8.75, 1.71, 6.758], [9.295, 4.482, 0.261], [10.222, 6.886, 7.165], [3.03, 9.501, 3.061], [8.9, 4.55, 7.822], [5.028, 6.129, 9.297], [6.503, 10.804, 6.103]]}}, "notes_on_the_results": {"known_limit": "Over the 6 cells of amorphous Si₈₅Al₉B₆ oxynitride with 62% N, 2 of the 15 B atoms have only two neighbours. The learned potential's fast quench often leaves such atoms, so boron's coordination here, and the properties that depend on it, needn't be a real glass's."}, "run_times": ["melt and quench on the learned potential PET-MAD-S 1.6 (with VASP's single points, to correct its pressure), 6 runs (99 to 101 atoms): 5,025 to 6,547 s each on 4 vCPUs (AMD EPYC).", "r²SCAN+rVV10 relaxation in VASP, 6 runs (99 to 101 atoms): 244 to 641 s each on 16 vCPUs (AMD EPYC).", "r²SCAN response to a field in VASP, 4 runs (99 to 101 atoms): 540 to 1,094 s each on 16 vCPUs (AMD EPYC, Intel Xeon).", "r²SCAN+rVV10 force constants in VASP, 4 runs (99 to 101 atoms): 472 to 533 s each on 16 vCPUs (AMD EPYC).", "r²SCAN+rVV10 elastic constants in VASP, 6 runs (99 to 101 atoms): 588 to 836 s each on 16 vCPUs (AMD EPYC, Intel Xeon).", "HSE06 levels in VASP, 4 runs (99 to 101 atoms): 67 to 133 s each on 16 vCPUs (AMD EPYC).", "r²SCAN optical spectrum in VASP, 4 runs (99 to 101 atoms): 553 to 647 s each on 16 vCPUs (AMD EPYC, Intel Xeon)."]}